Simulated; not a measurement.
{"material": "amorphous MgO on Ge", "family": "amorphous insulators on silicon, germanium and other cubic channels", "design": {"channel": "Ge", "host": "Mg", "guest": null, "share": 0.3, "nitrogen": 0}, "what": "one periodic stack of amorphous MgO and Ge(001), with two interfaces", "formula": "Mg80Ge88O96", "method": "A stack is periodic, with two abrupt interfaces on Ge(001), and has no native oxide, interlayer, hydrogen or fixed charge. The insulator has just enough extra anions to take the electrons of the faces' cut bonds. The insulator was melted and quenched between the faces by the learned potential PET-MAD, with every mass set to 25 u, under restraints that keep the channel whole, its back bonds free of anions, the anions apart and the film unpolarised. Then r²SCAN relaxed it for up to about eight steps at one k-point, with the channel's inner planes held, and lined up the two sides by the potentials at their atoms. The insulator's edges are medians over 6 cells of the glass alone, which PET-MAD quenched and r²SCAN relaxed. They are from PBE0 with 1/ε∞ of exact exchange, in one snapshot of PET-MAD's zero-point and 300 K vibrations. The channel's edges are HSE06's at r²SCAN's lattice, with the valence edge raised as spin–orbit coupling raises r²SCAN's. The code is our DFT code, but for the channel's lattice and spin–orbit shift and the glass's ε∞, which are VASP's.", "check_against_measurements": {"summary": "This method failed its check, against internal photoemission from one group on 12 channels and photoemission from seven groups on silicon. Between channels, a change in the insulator's conduction edge over the channel's valence edge was 0.68 eV off (root mean square), where 0.5 was allowed and predicting no change gives 0.70. A change of insulator was 0.69 eV off for electrons, against 0.64, and 0.87 for holes, against 0.92. Without silica, both were about twice as far off as predicting no change. Against internal photoemission, the conduction edges of insulators other than silica lay 0.5 eV too low on silicon, on average, and 0.5 eV too high on germanium. Barriers for holes were 0.7 eV too high on average, and Al₂O₃'s and HfO₂'s on silicon 0.9 to 2.3 eV too high. Nine of the alloy channels weren't compared, SiGe among them. The channel's gap, which the barrier for electrons subtracts, is unchecked, as are the density, the permittivity and the bonds.", "properties": {}}, "caveats": ["The potential feels no long-range field, and it sets where the ions near the interface end up, and so the interface's dipole. Melting eight pairs again in r²SCAN moved their mean barriers by up to 0.7 eV, and the standard errors leave that out.", "A stack has a gap if r²SCAN gives it over 0.3 eV at its one k-point. The others are averaged in, and the mean is unsound if they are the majority.", "By our own rule, a cell is partly crystallised if its cations' strongest Bragg peak is over half a perfect crystal's. Glassy ones have 0.15 to 0.4 of it, and some lie between.", "The hybrid's gaps of these glasses can miss those of real films by about 2 eV either way. Silica's is 9.9 eV against a measured 8.9 (Afanas'ev and Stesmans, 2000)."], "this_stack": {"electron_barrier_ev": 2.409, "hole_barrier_ev": 2.634, "r2scan_gap_at_one_k_point_ev": 0.726}, "mean_of_all_stacks": {"electron_barrier_ev": 2.415, "hole_barrier_ev": 2.627, "percent_with_a_gap": 100.0}, "partly_crystallised": false, "strongest_bragg_peak_of_the_cations": 0.244, "mean_atom_of_the_channel_faces": {"bonds_to_insulator_anions": 2.125, "bonds_to_insulator_cations": 0.375, "bonds_along_the_face": 0.0, "share_with_under_four_bonds": 0.0}, "largest_force_left_ev_angstrom": 0.11, "quench_ps": 14.1, "structure_from_learned_potential": {"lattice_angstrom": [[11.361, 0.0, 0.0], [0.0, 11.361, 0.0], [0.0, 0.0, 32.325]], "sites_fractional": [["Ge", 0.9882, 0.9669, 0.4385], ["Ge", 0.2965, 0.2922, 0.4429], ["Ge", 0.988, 0.4945, 0.4316], ["Ge", 0.2831, 0.7906, 0.4323], ["Ge", 0.4942, 0.0031, 0.4379], ["Ge", 0.7724, 0.2733, 0.4365], ["Ge", 0.5296, 0.5016, 0.4636], ["Ge", 0.7738, 0.7527, 0.4379], ["Ge", 0.1431, 0.3818, 0.3967], ["Ge", 0.3835, 0.1409, 0.3953], ["Ge", 0.1311, 0.8841, 0.3902], ["Ge", 0.4001, 0.6266, 0.4002], ["Ge", 0.6193, 0.3903, 0.4], ["Ge", 0.8834, 0.1247, 0.3973], ["Ge", 0.6345, 0.8793, 0.3981], ["Ge", 0.874, 0.6255, 0.388], ["Ge", 0.01, 0.2525, 0.3536], ["Ge", 0.2568, 0.0127, 0.3507], ["Ge", 0.0058, 0.753, 0.3493], ["Ge", 0.2611, 0.5134, 0.3528], ["Ge", 0.5084, 0.2598, 0.3519], ["Ge", 0.7547, 0.0047, 0.3527], ["Ge", 0.5078, 0.7544, 0.3528], ["Ge", 0.7446, 0.4982, 0.3504], ["Ge", 0.125, 0.125, 0.3075], ["Ge", 0.375, 0.375, 0.3075], ["Ge", 0.125, 0.625, 0.3075], ["Ge", 0.375, 0.875, 0.3075], ["Ge", 0.625, 0.125, 0.3075], ["Ge", 0.875, 0.375, 0.3075], ["Ge", 0.625, 0.625, 0.3075], ["Ge", 0.875, 0.875, 0.3075], ["Ge", 0.0, 0.0, 0.2636], ["Ge", 0.25, 0.25, 0.2636], ["Ge", 0.0, 0.5, 0.2636], ["Ge", 0.25, 0.75, 0.2636], ["Ge", 0.5, 0.0, 0.2636], ["Ge", 0.75, 0.25, 0.2636], ["Ge", 0.5, 0.5, 0.2636], ["Ge", 0.75, 0.75, 0.2636], ["Ge", 0.125, 0.375, 0.2197], ["Ge", 0.375, 0.125, 0.2197], ["Ge", 0.125, 0.875, 0.2197], ["Ge", 0.375, 0.625, 0.2197], ["Ge", 0.625, 0.375, 0.2197], ["Ge", 0.875, 0.125, 0.2197], ["Ge", 0.625, 0.875, 0.2197], ["Ge", 0.875, 0.625, 0.2197], ["Ge", 0.0, 0.25, 0.1757], ["Ge", 0.25, 0.0, 0.1757], ["Ge", 0.0, 0.75, 0.1757], ["Ge", 0.25, 0.5, 0.1757], ["Ge", 0.5, 0.25, 0.1757], ["Ge", 0.75, 0.0, 0.1757], ["Ge", 0.5, 0.75, 0.1757], ["Ge", 0.75, 0.5, 0.1757], ["Ge", 0.125, 0.125, 0.1318], ["Ge", 0.375, 0.375, 0.1318], ["Ge", 0.125, 0.625, 0.1318], ["Ge", 0.375, 0.875, 0.1318], ["Ge", 0.625, 0.125, 0.1318], ["Ge", 0.875, 0.375, 0.1318], ["Ge", 0.625, 0.625, 0.1318], ["Ge", 0.875, 0.875, 0.1318], ["Ge", 0.0016, 0.9984, 0.0867], ["Ge", 0.2567, 0.2458, 0.0891], ["Ge", 0.9984, 0.4982, 0.0887], ["Ge", 0.2555, 0.7495, 0.0862], ["Ge", 0.4929, 0.0031, 0.0881], ["Ge", 0.7517, 0.2535, 0.0862], ["Ge", 0.5025, 0.497, 0.085], ["Ge", 0.752, 0.7502, 0.0903], ["Ge", 0.131, 0.3728, 0.048], ["Ge", 0.3559, 0.1093, 0.0422], ["Ge", 0.1279, 0.8733, 0.0426], ["Ge", 0.389, 0.6342, 0.0397], ["Ge", 0.6249, 0.3698, 0.039], ["Ge", 0.8836, 0.1307, 0.0427], ["Ge", 0.6281, 0.8761, 0.0495], ["Ge", 0.8757, 0.6293, 0.0473], ["Ge", 0.0445, 0.2192, 0.0], ["Ge", 0.2349, 0.9735, 0.9859], ["Ge", 0.0082, 0.7369, 0.0005], ["Ge", 0.2333, 0.5202, 0.0058], ["Ge", 0.5021, 0.2194, 0.0008], ["Ge", 0.7308, 0.0197, 0.0076], ["Ge", 0.5479, 0.7378, 0.9976], ["Ge", 0.7519, 0.5151, 0.0021], ["Mg", 0.7084, 0.6534, 0.611], ["O", 0.8593, 0.4608, 0.9673], ["O", 0.0635, 0.9716, 0.4851], ["Mg", 0.1813, 0.9022, 0.7667], ["Mg", 0.8118, 0.0605, 0.893], ["O", 0.1398, 0.0193, 0.8087], ["O", 0.3269, 0.5434, 0.6322], ["Mg", 0.3895, 0.685, 0.8561], ["Mg", 0.9179, 0.8211, 0.7686], ["Mg", 0.2481, 0.395, 0.6178], ["Mg", 0.0386, 0.746, 0.4887], ["O", 0.0497, 0.1293, 0.6191], ["Mg", 0.0651, 0.3779, 0.7931], ["O", 0.3982, 0.5476, 0.8169], ["Mg", 0.7516, 0.0746, 0.7182], ["O", 0.0205, 0.1841, 0.5371], ["O", 0.5763, 0.0104, 0.8048], ["Mg", 0.6814, 0.9127, 0.576], ["O", 0.0255, 0.8999, 0.5966], ["Mg", 0.4852, 0.9897, 0.7541], ["Mg", 0.55, 0.612, 0.7987], ["O", 0.9961, 0.5777, 0.4775], ["Mg", 0.926, 0.7557, 0.5852], ["Mg", 0.5725, 0.8155, 0.6717], ["O", 0.8995, 0.3795, 0.7849], ["Mg", 0.6033, 0.7142, 0.5309], ["Mg", 0.6244, 0.5621, 0.7062], ["O", 0.2399, 0.508, 0.5347], ["O", 0.9846, 0.029, 0.8967], ["Mg", 0.6126, 0.3961, 0.551], ["O", 0.1265, 0.7351, 0.6628], ["Mg", 0.3158, 0.3511, 0.5334], ["Mg", 0.843, 0.3288, 0.7307], ["O", 0.0839, 0.762, 0.7712], ["Mg", 0.7815, 0.8052, 0.9309], ["Mg", 0.5222, 0.5096, 0.6183], ["Mg", 0.9209, 0.1825, 0.6547], ["Mg", 0.4269, 0.3797, 0.8366], ["O", 0.8769, 0.0048, 0.7526], ["Mg", 0.0604, 0.5782, 0.6409], ["O", 0.7589, 0.7631, 0.5682], ["O", 0.3484, 0.8777, 0.7554], ["Mg", 0.6075, 0.0002, 0.9312], ["O", 0.8964, 0.6454, 0.8279], ["Mg", 0.3624, 0.4692, 0.6914], ["Mg", 0.3946, 0.7286, 0.7314], ["O", 0.849, 0.6967, 0.7369], ["Mg", 0.8941, 0.5651, 0.8823], ["Mg", 0.8312, 0.5494, 0.7764], ["O", 0.05, 0.7077, 0.5466], ["O", 0.6762, 0.502, 0.8018], ["O", 0.2627, 0.328, 0.6743], ["Mg", 0.1172, 0.6611, 0.7204], ["O", 0.7774, 0.0514, 0.5631], ["O", 0.2311, 0.0943, 0.8882], ["O", 0.1305, 0.9665, 0.7123], ["O", 0.6508, 0.6239, 0.9783], ["Mg", 0.1648, 0.8374, 0.5633], ["O", 0.8697, 0.2886, 0.6108], ["Mg", 0.5642, 0.3025, 0.6976], ["Mg", 0.7541, 0.0065, 0.8029], ["Mg", 0.1687, 0.671, 0.918], ["O", 0.7621, 0.9532, 0.9603], ["Mg", 0.5163, 0.1439, 0.8337], ["Mg", 0.8759, 0.2917, 0.836], ["O", 0.6484, 0.4494, 0.4952], ["O", 0.7591, 0.1117, 0.6586], ["O", 0.7677, 0.2113, 0.4863], ["Mg", 0.3363, 0.1698, 0.6682], ["O", 0.5043, 0.1986, 0.6506], ["O", 0.194, 0.8562, 0.9482], ["Mg", 0.8543, 0.4544, 0.5983], ["O", 0.8422, 0.1225, 0.8355], ["O", 0.6069, 0.2267, 0.5638], ["Mg", 0.4034, 0.9581, 0.5176], ["Mg", 0.0094, 0.0847, 0.8383], ["O", 0.6868, 0.4846, 0.595], ["O", 0.4546, 0.2648, 0.9508], ["O", 0.5367, 0.7973, 0.9463], ["Mg", 0.4629, 0.2511, 0.5951], ["Mg", 0.2121, 0.0917, 0.5959], ["O", 0.3756, 0.9044, 0.4572], ["O", 0.1259, 0.7874, 0.8708], ["O", 0.0346, 0.5177, 0.6975], ["O", 0.1368, 0.5204, 0.816], ["O", 0.76, 0.8388, 0.7965], ["O", 0.8829, 0.3853, 0.4544], ["O", 0.4012, 0.8003, 0.6753], ["O", 0.0113, 0.2823, 0.9492], ["Mg", 0.6996, 0.7889, 0.7418], ["Mg", 0.7504, 0.7414, 0.8451], ["O", 0.5669, 0.7112, 0.8497], ["Mg", 0.7355, 0.1844, 0.6022], ["Mg", 0.235, 0.2099, 0.8437], ["Mg", 0.3755, 0.4545, 0.9209], ["O", 0.5273, 0.4581, 0.674], ["Mg", 0.0316, 0.2812, 0.5884], ["O", 0.3811, 0.8615, 0.8665], ["Mg", 0.0915, 0.1509, 0.9165], ["Mg", 0.2289, 0.9382, 0.8562], ["O", 0.2701, 0.019, 0.6446], ["O", 0.1393, 0.1055, 0.9746], ["O", 0.5775, 0.9194, 0.624], ["Mg", 0.9068, 0.2882, 0.512], ["Mg", 0.8552, 0.6016, 0.6873], ["O", 0.8297, 0.4043, 0.8779], ["Mg", 0.6615, 0.1198, 0.5206], ["O", 0.7384, 0.1939, 0.9216], ["O", 0.5239, 0.0673, 0.4862], ["Mg", 0.3462, 0.2458, 0.7549], ["O", 0.0648, 0.2677, 0.8458], ["O", 0.2852, 0.595, 0.7269], ["O", 0.9064, 0.833, 0.4545], ["O", 0.2973, 0.3586, 0.8769], ["O", 0.4484, 0.4152, 0.571], ["Mg", 0.0422, 0.463, 0.9549], ["O", 0.2486, 0.9962, 0.5449], ["O", 0.5575, 0.6857, 0.7446], ["O", 0.248, 0.2349, 0.4902], ["O", 0.5902, 0.3005, 0.8399], ["Mg", 0.151, 0.1014, 0.5095], ["Mg", 0.3683, 0.8294, 0.9268], ["O", 0.517, 0.0962, 0.8917], ["O", 0.4709, 0.3651, 0.7473], ["Mg", 0.3712, 0.1257, 0.9208], ["O", 0.5458, 0.4646, 0.9008], ["O", 0.4722, 0.6155, 0.4968], ["O", 0.6211, 0.9459, 0.7134], ["Mg", 0.3017, 0.5841, 0.4868], ["Mg", 0.3101, 0.9498, 0.6982], ["Mg", 0.6231, 0.3463, 0.7785], ["Mg", 0.5862, 0.2604, 0.9057], ["O", 0.7595, 0.6612, 0.8999], ["O", 0.6031, 0.0987, 0.9873], ["O", 0.3759, 0.2172, 0.8128], ["O", 0.5278, 0.6627, 0.588], ["Mg", 0.0464, 0.8793, 0.9148], ["O", 0.0573, 0.5409, 0.9024], ["Mg", 0.458, 0.8248, 0.5946], ["Mg", 0.2875, 0.708, 0.6446], ["Mg", 0.0664, 0.6783, 0.8249], ["O", 0.9496, 0.779, 0.9518], ["O", 0.9077, 0.4421, 0.5397], ["Mg", 0.5907, 0.6358, 0.9113], ["Mg", 0.5913, 0.0515, 0.66], ["O", 0.1989, 0.3444, 0.7589], ["O", 0.3864, 0.1028, 0.7215], ["O", 0.2863, 0.2477, 0.585], ["Mg", 0.6727, 0.4477, 0.8587], ["Mg", 0.8141, 0.5278, 0.4982], ["Mg", 0.8408, 0.3223, 0.9305], ["Mg", 0.3608, 0.5949, 0.5718], ["O", 0.1099, 0.6165, 0.9838], ["Mg", 0.1065, 0.9185, 0.6527], ["O", 0.707, 0.9142, 0.8842], ["O", 0.7273, 0.677, 0.482], ["Mg", 0.9531, 0.0463, 0.5733], ["Mg", 0.067, 0.5322, 0.5443], ["O", 0.2103, 0.7275, 0.4753], ["O", 0.237, 0.4415, 0.9594], ["O", 0.8951, 0.6135, 0.6246], ["O", 0.3714, 0.9897, 0.9595], ["Mg", 0.0234, 0.0802, 0.7352], ["Mg", 0.2726, 0.5032, 0.778], ["Mg", 0.5502, 0.8921, 0.8503], ["O", 0.086, 0.4429, 0.6019], ["O", 0.5345, 0.8746, 0.5416], ["Mg", 0.1129, 0.3591, 0.7046], ["O", 0.6854, 0.6882, 0.67], ["O", 0.3862, 0.41, 0.4691], ["O", 0.693, 0.2337, 0.7366], ["O", 0.9806, 0.2334, 0.7087], ["Mg", 0.147, 0.4345, 0.8681], ["O", 0.3009, 0.7579, 0.5855], ["O", 0.3421, 0.6434, 0.9132], ["O", 0.7685, 0.4758, 0.7172]]}, "structure_after_r2scan": {"lattice_angstrom": [[11.361, 0.0, 0.0], [0.0, 11.361, 0.0], [0.0, 0.0, 32.325]], "sites_fractional": [["Ge", 0.9824, 0.9596, 0.437], ["Ge", 0.2887, 0.2822, 0.4422], ["Ge", 0.9797, 0.4872, 0.4313], ["Ge", 0.2756, 0.781, 0.4305], ["Ge", 0.4844, 0.9937, 0.4374], ["Ge", 0.7676, 0.2639, 0.4353], ["Ge", 0.5229, 0.4896, 0.4612], ["Ge", 0.7676, 0.7462, 0.4369], ["Ge", 0.1396, 0.38, 0.3971], ["Ge", 0.3792, 0.1341, 0.3948], ["Ge", 0.1256, 0.878, 0.3896], ["Ge", 0.3966, 0.6238, 0.3984], ["Ge", 0.6178, 0.3823, 0.3995], ["Ge", 0.8792, 0.1192, 0.3964], ["Ge", 0.6292, 0.8747, 0.3983], ["Ge", 0.8694, 0.6198, 0.3876], ["Ge", 0.0075, 0.2498, 0.3534], ["Ge", 0.2521, 0.0081, 0.3502], ["Ge", 0.001, 0.7484, 0.3486], ["Ge", 0.2588, 0.5109, 0.3522], ["Ge", 0.5039, 0.2552, 0.3513], ["Ge", 0.7501, 0.9997, 0.3521], ["Ge", 0.5043, 0.7522, 0.3517], ["Ge", 0.7409, 0.4937, 0.3495], ["Ge", 0.125, 0.125, 0.3075], ["Ge", 0.375, 0.375, 0.3075], ["Ge", 0.125, 0.625, 0.3075], ["Ge", 0.375, 0.875, 0.3075], ["Ge", 0.625, 0.125, 0.3075], ["Ge", 0.875, 0.375, 0.3075], ["Ge", 0.625, 0.625, 0.3075], ["Ge", 0.875, 0.875, 0.3075], ["Ge", 0.0, 0.0, 0.2636], ["Ge", 0.25, 0.25, 0.2636], ["Ge", 0.0, 0.5, 0.2636], ["Ge", 0.25, 0.75, 0.2636], ["Ge", 0.5, 0.0, 0.2636], ["Ge", 0.75, 0.25, 0.2636], ["Ge", 0.5, 0.5, 0.2636], ["Ge", 0.75, 0.75, 0.2636], ["Ge", 0.125, 0.375, 0.2197], ["Ge", 0.375, 0.125, 0.2197], ["Ge", 0.125, 0.875, 0.2197], ["Ge", 0.375, 0.625, 0.2197], ["Ge", 0.625, 0.375, 0.2197], ["Ge", 0.875, 0.125, 0.2197], ["Ge", 0.625, 0.875, 0.2197], ["Ge", 0.875, 0.625, 0.2197], ["Ge", 0.0, 0.25, 0.1757], ["Ge", 0.25, 0.0, 0.1757], ["Ge", 0.0, 0.75, 0.1757], ["Ge", 0.25, 0.5, 0.1757], ["Ge", 0.5, 0.25, 0.1757], ["Ge", 0.75, 0.0, 0.1757], ["Ge", 0.5, 0.75, 0.1757], ["Ge", 0.75, 0.5, 0.1757], ["Ge", 0.125, 0.125, 0.1318], ["Ge", 0.375, 0.375, 0.1318], ["Ge", 0.125, 0.625, 0.1318], ["Ge", 0.375, 0.875, 0.1318], ["Ge", 0.625, 0.125, 0.1318], ["Ge", 0.875, 0.375, 0.1318], ["Ge", 0.625, 0.625, 0.1318], ["Ge", 0.875, 0.875, 0.1318], ["Ge", 0.0007, 0.9981, 0.0875], ["Ge", 0.2552, 0.2451, 0.089], ["Ge", 0.997, 0.4979, 0.089], ["Ge", 0.2525, 0.7494, 0.0868], ["Ge", 0.4914, 0.0023, 0.0882], ["Ge", 0.7495, 0.2537, 0.087], ["Ge", 0.4998, 0.4965, 0.0859], ["Ge", 0.7502, 0.7502, 0.0906], ["Ge", 0.1245, 0.3684, 0.0475], ["Ge", 0.3499, 0.1042, 0.0426], ["Ge", 0.1211, 0.8688, 0.0431], ["Ge", 0.3793, 0.6274, 0.0403], ["Ge", 0.6183, 0.3661, 0.0403], ["Ge", 0.8765, 0.1259, 0.0438], ["Ge", 0.6202, 0.8692, 0.0489], ["Ge", 0.8702, 0.6255, 0.0475], ["Ge", 0.0326, 0.2158, 0.0002], ["Ge", 0.2219, 0.9682, 0.9865], ["Ge", 0.0001, 0.7327, 0.0008], ["Ge", 0.2232, 0.5146, 0.0048], ["Ge", 0.4946, 0.2152, 0.0027], ["Ge", 0.7244, 0.013, 0.0088], ["Ge", 0.5381, 0.7263, 0.9985], ["Ge", 0.7444, 0.509, 0.0042], ["Mg", 0.6928, 0.6439, 0.6091], ["O", 0.845, 0.4516, 0.9677], ["O", 0.0579, 0.9641, 0.4835], ["Mg", 0.1651, 0.8944, 0.7665], ["Mg", 0.8051, 0.0559, 0.8898], ["O", 0.1272, 0.0105, 0.8092], ["O", 0.3121, 0.5329, 0.6318], ["Mg", 0.3755, 0.6812, 0.8557], ["Mg", 0.9025, 0.8176, 0.7665], ["Mg", 0.2331, 0.3845, 0.6184], ["Mg", 0.0312, 0.7372, 0.4874], ["O", 0.034, 0.122, 0.6183], ["Mg", 0.0497, 0.3728, 0.7927], ["O", 0.3829, 0.5432, 0.8161], ["Mg", 0.7345, 0.0673, 0.7171], ["O", 0.0081, 0.1754, 0.5363], ["O", 0.5617, 0.0041, 0.8049], ["Mg", 0.6667, 0.9026, 0.5747], ["O", 0.0107, 0.8916, 0.596], ["Mg", 0.4686, 0.9823, 0.7543], ["Mg", 0.5342, 0.6085, 0.798], ["O", 0.9822, 0.5706, 0.4771], ["Mg", 0.912, 0.7468, 0.5842], ["Mg", 0.5563, 0.8048, 0.6711], ["O", 0.8841, 0.373, 0.7843], ["Mg", 0.5886, 0.7045, 0.5292], ["Mg", 0.6074, 0.5542, 0.7052], ["O", 0.2275, 0.4991, 0.5324], ["O", 0.9736, 0.0252, 0.896], ["Mg", 0.5979, 0.3876, 0.5494], ["O", 0.1105, 0.7254, 0.6619], ["Mg", 0.3016, 0.3419, 0.5333], ["Mg", 0.8271, 0.322, 0.7301], ["O", 0.0665, 0.7542, 0.7704], ["Mg", 0.7684, 0.8062, 0.9305], ["Mg", 0.5077, 0.5002, 0.6172], ["Mg", 0.905, 0.1754, 0.6538], ["Mg", 0.4072, 0.3718, 0.8322], ["O", 0.8603, 0.9971, 0.7511], ["Mg", 0.0439, 0.568, 0.6407], ["O", 0.745, 0.7532, 0.5666], ["O", 0.3322, 0.8693, 0.7556], ["Mg", 0.616, 0.0324, 0.9295], ["O", 0.8795, 0.6341, 0.8276], ["Mg", 0.3482, 0.4594, 0.6916], ["Mg", 0.3781, 0.7209, 0.731], ["O", 0.8311, 0.6925, 0.7357], ["Mg", 0.8774, 0.5573, 0.8825], ["Mg", 0.8156, 0.5435, 0.7753], ["O", 0.0374, 0.6999, 0.5456], ["O", 0.6599, 0.4984, 0.8007], ["O", 0.2475, 0.3174, 0.6745], ["Mg", 0.1004, 0.6532, 0.7195], ["O", 0.763, 0.042, 0.5621], ["O", 0.2189, 0.0892, 0.8893], ["O", 0.1134, 0.9572, 0.712], ["O", 0.6426, 0.6146, 0.9806], ["Mg", 0.1506, 0.8295, 0.5634], ["O", 0.8538, 0.2801, 0.6094], ["Mg", 0.5482, 0.293, 0.6964], ["Mg", 0.7395, 0.0013, 0.8015], ["Mg", 0.1518, 0.6638, 0.9165], ["O", 0.7557, 0.9544, 0.9604], ["Mg", 0.5009, 0.1395, 0.8326], ["Mg", 0.8599, 0.2869, 0.8353], ["O", 0.6403, 0.4402, 0.4939], ["O", 0.7435, 0.1019, 0.6575], ["O", 0.7577, 0.2019, 0.485], ["Mg", 0.3213, 0.1598, 0.6673], ["O", 0.4891, 0.1882, 0.6495], ["O", 0.1801, 0.8537, 0.9485], ["Mg", 0.8389, 0.446, 0.597], ["O", 0.8309, 0.117, 0.8334], ["O", 0.5927, 0.2181, 0.5625], ["Mg", 0.3895, 0.9503, 0.5168], ["Mg", 0.9985, 0.0813, 0.8374], ["O", 0.6722, 0.4758, 0.5932], ["O", 0.4453, 0.256, 0.9528], ["O", 0.5162, 0.7735, 0.9471], ["Mg", 0.4489, 0.2419, 0.594], ["Mg", 0.1965, 0.0828, 0.5957], ["O", 0.3649, 0.8962, 0.4561], ["O", 0.1087, 0.7812, 0.8707], ["O", 0.0187, 0.5086, 0.6973], ["O", 0.1204, 0.5149, 0.8162], ["O", 0.7464, 0.833, 0.7969], ["O", 0.8777, 0.3748, 0.4533], ["O", 0.3849, 0.7912, 0.6751], ["O", 0.9957, 0.2759, 0.9495], ["Mg", 0.6822, 0.7843, 0.7425], ["Mg", 0.737, 0.7317, 0.8442], ["O", 0.5536, 0.7051, 0.85], ["Mg", 0.7199, 0.1752, 0.6012], ["Mg", 0.2224, 0.2037, 0.8443], ["Mg", 0.3603, 0.4563, 0.9181], ["O", 0.5124, 0.448, 0.673], ["Mg", 0.0168, 0.2734, 0.5876], ["O", 0.3677, 0.8566, 0.8674], ["Mg", 0.0789, 0.1462, 0.9168], ["Mg", 0.2161, 0.9325, 0.8564], ["O", 0.2537, 0.0089, 0.6442], ["O", 0.1261, 0.1023, 0.9757], ["O", 0.5629, 0.9078, 0.6231], ["Mg", 0.8946, 0.2798, 0.5114], ["Mg", 0.8355, 0.5963, 0.6861], ["O", 0.8103, 0.3963, 0.8781], ["Mg", 0.6496, 0.1118, 0.5195], ["O", 0.7188, 0.1836, 0.9194], ["O", 0.5116, 0.0585, 0.4857], ["Mg", 0.3283, 0.2378, 0.7536], ["O", 0.0503, 0.2622, 0.8459], ["O", 0.269, 0.5879, 0.7261], ["O", 0.8989, 0.8278, 0.4535], ["O", 0.2841, 0.3547, 0.8754], ["O", 0.4339, 0.4057, 0.5698], ["Mg", 0.0262, 0.4574, 0.9554], ["O", 0.2357, 0.9874, 0.5447], ["O", 0.5415, 0.6793, 0.7436], ["O", 0.2389, 0.2261, 0.4895], ["O", 0.5717, 0.2983, 0.8382], ["Mg", 0.1403, 0.0942, 0.5093], ["Mg", 0.3547, 0.8225, 0.9275], ["O", 0.501, 0.0992, 0.891], ["O", 0.4532, 0.3574, 0.7464], ["Mg", 0.3592, 0.1186, 0.9223], ["O", 0.5355, 0.458, 0.9024], ["O", 0.4652, 0.6056, 0.4928], ["O", 0.6045, 0.9373, 0.7131], ["Mg", 0.2947, 0.5711, 0.4848], ["Mg", 0.2945, 0.9409, 0.6978], ["Mg", 0.6065, 0.3433, 0.7766], ["Mg", 0.566, 0.2659, 0.9042], ["O", 0.7477, 0.6603, 0.9007], ["O", 0.5992, 0.0984, 0.9899], ["O", 0.3588, 0.2077, 0.8113], ["O", 0.5116, 0.6522, 0.5859], ["Mg", 0.0339, 0.8754, 0.9149], ["O", 0.0401, 0.5324, 0.9027], ["Mg", 0.4431, 0.8136, 0.5931], ["Mg", 0.272, 0.6977, 0.6443], ["Mg", 0.0485, 0.6723, 0.8242], ["O", 0.938, 0.7757, 0.9529], ["O", 0.8968, 0.4331, 0.5389], ["Mg", 0.58, 0.6294, 0.9119], ["Mg", 0.5758, 0.0406, 0.6586], ["O", 0.1833, 0.3395, 0.7587], ["O", 0.3702, 0.094, 0.7208], ["O", 0.272, 0.2383, 0.5849], ["Mg", 0.6552, 0.4429, 0.8571], ["Mg", 0.8045, 0.5215, 0.4976], ["Mg", 0.8222, 0.3137, 0.9306], ["Mg", 0.343, 0.5849, 0.5718], ["O", 0.0998, 0.6118, 0.9836], ["Mg", 0.0912, 0.9078, 0.6523], ["O", 0.6942, 0.9164, 0.885], ["O", 0.7185, 0.6703, 0.4806], ["Mg", 0.9381, 0.0379, 0.5728], ["Mg", 0.0559, 0.5242, 0.5437], ["O", 0.2017, 0.7125, 0.4724], ["O", 0.2265, 0.437, 0.9584], ["O", 0.8803, 0.6044, 0.6235], ["O", 0.3591, 0.9833, 0.961], ["Mg", 0.006, 0.0724, 0.7334], ["Mg", 0.2547, 0.5002, 0.7776], ["Mg", 0.538, 0.8885, 0.8521], ["O", 0.0735, 0.4345, 0.6012], ["O", 0.5198, 0.8647, 0.5402], ["Mg", 0.0974, 0.3508, 0.7045], ["O", 0.6682, 0.6765, 0.6679], ["O", 0.3795, 0.3996, 0.4671], ["O", 0.6771, 0.2261, 0.736], ["O", 0.9642, 0.2261, 0.708], ["Mg", 0.131, 0.4275, 0.8679], ["O", 0.2851, 0.7479, 0.5854], ["O", 0.3225, 0.6359, 0.9114], ["O", 0.7515, 0.469, 0.717]]}, "definitions": "The barrier for holes is the channel's valence edge less the insulator's, and that for electrons is the insulator's conduction edge less the channel's. By our own rule, the glass's valence edge passes over one filled level for every 20 anions, which in oxides usually puts it 0.2 to 0.7 eV under the highest, and with nitrogen can put it further. Its conduction edge passes over up to as many empty levels that are spread over fewer than ten atoms.", "run_times": ["r²SCAN and HSE06 on the channel's crystal in our DFT code (8 atoms): 44 s on 16 vCPUs (Intel Xeon).", "melt, quench and vibrations of the glass with PET-MAD, 6 runs (132 atoms): 2,167 to 2,276 s each on 4 vCPUs (AMD EPYC).", "r²SCAN relaxation of the glass in our DFT code, 6 runs (132 atoms): 111 to 925 s each on 16 vCPUs (AMD EPYC, Intel Xeon).", "levels of the glass in our DFT code, once with HSE06 and twice with dielectric-dependent PBE0, 6 runs (132 atoms): 323 to 548 s each on 16 vCPUs (AMD EPYC).", "melt and quench of the insulator on the channel with PET-MAD, 10 runs (264 atoms): 1,335 to 1,858 s each on 16 vCPUs (AMD EPYC).", "r²SCAN relaxation of the stack in our DFT code, 10 runs (264 atoms): 199 to 702 s each on 16 vCPUs (AMD EPYC, Intel Xeon)."]}